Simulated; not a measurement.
{"formula": "Zr2ICl5", "space_group": "Amm2", "property": "effective masses", "method": {"name": "r²SCAN+rVV10 without spin–orbit coupling or phonons, as the bare bands' conductivity masses, averaged over each edge's carriers at 300 K", "program": "The DFT code and BoltzTraP2 26.3.1"}, "notes": ["A carrier's mass is the harmonic mean over directions.", "The distance to the next band is the least at one k-point, among the states within 0.1 eV of the edge.", "Values are capped at 50 mₑ. A heavier mass is only rough, and the interpolation's noise can make it far too light.", "Coordinates of k are in the reciprocal axes of the conventional cell."], "caution": "Some of these results are doubtful; see the notes after them.", "structure": {"cell": {"a": 6.118, "b": 11.075, "c": 6.897}, "sites": [["Zr", "4c", 0.2421, 0, 0], ["I", "2a", 0, 0, 0.355], ["Cl", "2b", 0.5, 0, 0.7039], ["Cl", "4d", 0, 0.1583, 0.8439], ["Cl", "4e", 0.5, 0.1624, 0.1331]], "relaxed_in": "r²SCAN+rVV10", "starting_structure": "a calculated one from the Open Quantum Materials Database"}, "values": {"electron_mass_mₑ": 2.4, "electron_masses_by_direction_mₑ": {"along c": 1.2, "along b": 3.1, "along a": 10}, "electron_density_of_states_mass_mₑ": 4.2, "effective_density_of_conduction_states_at_300_K_per_cm3": 2.2e+20, "conduction_bottom_at": "zone-boundary point k = (0, 0.5, 0.5)", "distance_to_the_next_conduction_band_eV": 0.16, "hole_mass_mₑ": 0.26, "hole_masses_by_direction_mₑ": {"along a": 0.089, "along c": 32, "along b": "over 50"}, "hole_density_of_states_mass_mₑ": 3.9, "effective_density_of_valence_states_at_300_K_per_cm3": 2e+20, "valence_top_at": "near k = (0.5, 0.17, 0.36)", "distance_to_the_next_valence_band_eV": "over 3"}, "ground_state": {"method": "r²SCAN+rVV10", "program": "dft", "energy_above_hull_meV_per_atom": 13, "magnetic_order": "none"}, "notes_on_the_results": {"notes": ["Holes, whose edge lies at a point near k = (0.5, 0.17, 0.36): 0.089 mₑ along a, 32.5 along c and 100 along b, with a harmonic mean of 0.26. Their density-of-states mass, with all bands and valleys, is 3.94 mₑ. At the edge's own wavevector, the next band lies 3.15 eV lower. Among the states within 0.1 eV of the edge, that vertical distance falls to about 3.02 eV.", "HSE06 puts the conduction bottom at zone-boundary point k = (0.5, 0, 0), so the electrons' masses may differ from these.", "HSE06 puts the valence top at zone-boundary point k = (0.5, 0.5, 0.5), so the holes' masses may differ from these.", "The gap of these bands, 0.35 eV, is well under HSE06's with spin–orbit coupling, 0.95, so a light band's mass is probably too light.", "The remaining notes are on the crystal's structure and ground state.", "In r²SCAN+rVV10, a gap as narrow as this crystal's is often half the real one, or less."], "on_the_method": {"known_error": "These bands' gap is far from HSE06's, which our tests don't cover, and a light band's mass can then be off by a factor of two or more."}}, "run_times": {"this_property": ["r²SCAN+rVV10 single point with band energies, 2 runs (8 atoms, 90 k-points): 12 s (bands at 1 k-point) and 24 s (bands at 48 k-points) on 4 vCPUs (Intel Xeon).", "r²SCAN+rVV10 single point with band energies, 5 runs (8 atoms, 90 k-points): from 14 s (bands at 257 k-points) to 25 s (bands at 320 k-points) on 16 vCPUs (Intel Xeon), summing to 1.8 min.", "BoltzTraP2, band interpolation and Boltzmann transport (8 atoms, 5 bands, 802 irreducible k-points): 23 s on 4 vCPUs (Intel Xeon).", "Together these used 32 vCPU-minutes."]}}